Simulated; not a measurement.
{"formula": "CuGa2O(SeO3)3", "space_group": "Pmna", "property": "orbital make-up of the electronic states", "method": {"name": "r²SCAN+U (U = 3 eV on Cu), with Löwdin's projections of the states", "program": "our DFT code", "known_error": "In our tests on eleven compounds of Cr to Ni, VASP's U, which acts on other orbitals than our DFT code's, gave the d states 1 to 9 points more of the valence edge, in one made the lowest empty state another band's, and moved the d states' centre up by up to 0.4 eV and the anion's p down by up to 0.6 in the five where those were compared, while another choice of orbitals often changes a share by 10 to 60% of itself."}, "notes": ["Our DFT code projects the states on free atoms' orbitals, made orthogonal by Löwdin's method, and our own script averages over energy, so counts and shares are approximate.", "A shell's centre is the mean energy of the middle 80% of its filled states, over all its element's atoms, and its marks are the means around their 10% and 90% points. Its count includes its share of the bonds, so a formally empty shell has one too.", "What a shell has below the lowest energy that is counted, as in the 2s bands of N, O and F, is left out, so its count can be short.", "Energies are from the valence-band top, and states are counted down to −12 eV, or −17 for Ga 4s. A shell may have gaps between its marks, so its centre is a mean and needn't be a level. Weight in a distant band can pull a mark far out, and the centre too.", "The U lowers the filled states of the shell that it acts on and raises the empty ones, so these figures depend on its size.", "The shares of the highest filled and the lowest empty state are means over any states that are degenerate with them. Those within 0.3 eV can differ, since a flatter band nearby can outweigh that state.", "The rest of the states lies in shells that aren't named, such as most elements' outer s, or in no orbital, as between the atoms. Most metals' empty p shells aren't projected on, so their neighbours' counts and shares take in part of that weight.", "These states are calculated without spin–orbit coupling, which would split Se 4p.", "The remaining notes are on the crystal's structure and ground state.", "In our tests on ten oxides and oxychlorides of divalent Cu, the gap in r²SCAN with a U missed measured ones by 0.4 eV on average, and was from 1.0 too narrow to 0.4 too wide.", "r²SCAN+U can choose the wrong magnetic order, or give one to a crystal that really has none."], "caution": "The crystal's structure or ground state is in some doubt; see the notes after the results.", "structure": {"cell": {"a": 6.598, "b": 9.749, "c": 13.109}, "sites": [["Cu", "4g", 0.25, 0.1677, 0.25], ["Ga", "4g", 0.25, 0.7215, 0.25], ["Ga", "4h", 0, 0.4935, 0.624], ["Se", "4h", 0, 0.0513, 0.8793], ["Se", "4h", 0, 0.1955, 0.4687], ["Se", "4h", 0, 0.4233, 0.1324], ["O", "4h", 0, 0.0482, 0.2294], ["O", "4h", 0, 0.3685, 0.2585], ["O", "4h", 0, 0.3337, 0.7034], ["O", "4h", 0, 0.3757, 0.4846], ["O", "8i", 0.1979, 0.4639, 0.8682], ["O", "8i", 0.2014, 0.1558, 0.8589], ["O", "8i", 0.2076, 0.1777, 0.394]], "relaxed_in": "r²SCAN+U (U = 3 eV on Cu)", "starting_structure": "a measured one from the Crystallography Open Database"}, "values": {"filled_shells": {"Cu 3d": {"electrons_per_atom": 9.2, "centre_eV": -3.33, "lower_mark_eV": -5.3, "upper_mark_eV": -1.2}, "Ga 4s": {"electrons_per_atom": 0.5, "centre_eV": -6.35, "lower_mark_eV": -9.7, "upper_mark_eV": -3.2}, "Ga 4p": {"electrons_per_atom": 0.8, "centre_eV": -4.35, "lower_mark_eV": -8.1, "upper_mark_eV": -1.8}, "Se 4p": {"electrons_per_atom": 2.1, "centre_eV": -4.86, "lower_mark_eV": -6.9, "upper_mark_eV": -1.4}, "O 2p": {"electrons_per_atom": 4.9, "centre_eV": -2.94, "lower_mark_eV": -6.7, "upper_mark_eV": -0.8}}, "shares_within_0.3_eV_of_the_valence_band_top_percent": {"O 2p": 68, "Cu 3d": 12, "Se 4p": 9, "Ga 4p": 1, "the rest": 10}, "shares_within_0.3_eV_of_the_conduction_band_bottom_percent": {"Cu 3d": 67, "O 2p": 21, "Se 4p": 4, "the rest": 7}, "shares_of_the_highest_filled_state_percent": {"O 2p": 63, "Cu 3d": 35, "Se 4p": 1, "the rest": 2}, "shares_of_the_lowest_empty_state_percent": {"Cu 3d": 70, "O 2p": 19, "Se 4p": 5, "the rest": 6}}, "ground_state": {"method": "r²SCAN+U", "program": "our DFT code", "energy_above_hull_meV_per_atom": 10, "magnetic_order": "antiferromagnetic", "kind_of_order_is_decided_in_this_method": false}, "notes_on_the_results": {"notes": ["The remaining notes are on the crystal's structure and ground state.", "The crystal's relaxation moved far from the starting structure.", "The magnetic order is undecided, since the lowest states are too close to rank with confidence.", "The gap depends on the order: in r²SCAN+U and on the same k-points, another state, with a net moment of 1.0 μB per formula unit, has a gap that is 0.06 eV narrower.", "The electrons with a U may settle in several states, and this is the lowest that a search found in this cell."]}, "run_times": {"this_property": ["Our DFT code, r²SCAN+U single point with density of states (64 atoms, 36 k-points, 270-point k-mesh for the density of states, spin-polarised): 18 min on 16 vCPUs (AMD EPYC)."]}}